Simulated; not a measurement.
{"material": "amorphous SiO₂/largely crystalline HfO₂ with an oxide layer of 50% Be and 50% P, at 3.6×10¹⁴ cations/cm²", "family": "thinner and thicker dipole layers between amorphous silica and largely crystalline hafnia", "design": {"dopant": "P", "codopant": "Be", "share": 50, "cations": 4}, "added_cations_1e14_per_cm2": {"Be": 1.81, "P": 1.81}, "method": "Learned potentials made this structure. NEP89 quenched the two films, and PET-MAD relaxed them, and then, with every mass set to 25 u, melted the middle of the stack at 5000 K, held it at 3200 K for 4.5 ps, cooled it to 1400 K in 9 ps and then to 100 K, and relaxed it. r²SCAN at 500 eV (PAW, Γ point, dipole correction) then relaxed it for up to 12 steps, towards 0.12 eV/Å. Atoms tagged 0 stayed where the potentials put them, and those tagged 2 moved as one body. The undoped stacks' and crystalline oxides' values were calculated beforehand in the DFT code, with the same PAW files. A threshold shift is the vacuum step of a blank, which is the same stack with a layer of HfO₂, less this stack's. In trials with P alone, at eight cations a cell, no chain of bonds joined the silica to the hafnia in 3 of 16 cells. The shift of such a cell is that of two separate faces with the oxide between them, and not of a bonded gate stack. The blank's layer has as many cations as this one. What HSE06 adds to the blank is taken from a blank with eight. No cell was tested for whether bonds still join the silica to the hafnia.", "check_against_measurements": "At this dose the method failed its check. With La, Al and Y, mean shifts from the blank were 0.165 V off, where predicting no shift gives 0.166, though the three came out in the measured order. From the stack with no layer, which wasn't the check's zero, they were 0.05 V off. The measured values were interpolated or scaled from other doses, and the other elements and quantities are unchecked at this one. No measured shift was compared for Be. No measured shift was compared for P.", "limits": "There is no silicon channel, gate metal or fixed charge, and the layer was put at the interface by hand. The potentials have no explicit long-range electrostatics. PET-MAD's energies favour large dipoles more than r²SCAN's do, so it probably exaggerates differences between layers. The slab's free faces can set its gap. The melt's height is fixed by an assumed volume for each oxide, which the added thickness mostly repeats.", "note": "This is one small glass. Its step scatters from glass to glass by 0.6 to 1.2 V, depending on the layer, so only the mean of many is a prediction. A state's shares are as the DFT code divides it among the atoms, and another division would give other shares.", "zero_of_the_shifts": "The blank only adds HfO₂ to HfO₂, which should shift nothing, yet its vacuum step lies 0.21 ± 0.05 V from that of the stack with no layer, for an unknown cause. So the zero of these shifts is unsure by about that much, and those from the blank were mostly more negative than the measured ones. This layer's mean shift is negative from the blank and positive from the stack with no layer, so the calculation doesn't show which way it moves a threshold.", "threshold_shift_of_all_cells_V": {"mean": -0.17, "standard_error": 0.089, "cells": 127, "mean_from_the_stack_with_no_layer": 0.041}, "r2SCAN": {"vacuum_step_hafnia_less_silica_eV": -2.753, "slab_gap_eV": 3.498, "highest_filled_state_shares": {"O": 0.94, "Si": 0.03, "Hf": 0.0, "P": 0.0, "Be": 0.02}, "lowest_empty_state_shares": {"O": 0.39, "Si": 0.0, "Hf": 0.61, "P": 0.0, "Be": 0.0}, "threshold_shift_V": 1.157, "largest_force_left_eV_per_angstrom": 0.096, "dopants": {"Be": {"effective_coordination_number": 2.79, "oxygen_bond_angstrom": 1.527, "share_of_its_oxygens_on_Si": 0.67, "share_of_its_oxygens_on_Hf": 0.33}, "P": {"effective_coordination_number": 3.94, "oxygen_bond_angstrom": 1.536, "share_of_its_oxygens_on_Si": 0.25, "share_of_its_oxygens_on_Hf": 0.62}}, "Si_O_Si_bridges": 42, "oxygens_on_one_Si": 12, "O_O_bonds": 0}, "structure_from_the_learned_potentials": {"cell_angstrom": [10.5, 10.5, 28.0], "elements": "O O Si O O O O O O Si Si O Si Si Si O O O Si O O O Si O O O Si Si O O Si O O O Si O Si O O Si O O O O O Si O Si O Si Si O O Si Si Si O O O O O Si O O O O Si Si O O O O Hf O O Hf Hf O O Hf O O O Hf O O O O O O O O O Hf O O O Hf Hf O O Hf O Hf O O Hf O Hf O Hf O O O Hf O Hf Hf O O O O O Hf Hf O Hf Hf Hf Hf O O O O O O Hf O O O O Hf O O O P Be O Be O O O P O O", "tags": "01111011100000101111101111100001011011100010001001100011011011101101010121122121111122211211222211222111122221212111122222112112111111221122222211111111111", "positions_angstrom": [[4.499, 5.243, 8.24], [2.054, 2.582, 9.755], [5.746, 2.068, 13.969], [7.385, 7.906, 13.191], [2.631, 10.12, 12.341], [5.368, 9.921, 8.07], [6.529, 2.494, 15.324], [8.994, 2.599, 12.387], [8.704, 4.987, 11.245], [0.792, 3.009, 8.89], [7.914, 2.068, 6.616], [8.447, 5.785, 8.749], [2.76, 0.124, 5.876], [0.438, 2.083, 6.106], [7.786, 5.835, 10.224], [2.792, 8.955, 5.462], [2.841, 5.233, 12.908], [0.098, 6.453, 13.792], [3.181, 6.61, 12.133], [7.682, 7.397, 10.64], [0.07, 7.487, 16.626], [0.823, 3.657, 5.721], [3.755, 10.224, 11.202], [6.375, 1.006, 10.048], [9.747, 8.182, 11.975], [6.471, 1.407, 12.704], [1.868, 3.967, 13.102], [3.788, 9.513, 8.263], [1.086, 4.467, 8.172], [6.609, 2.054, 5.611], [2.963, 7.455, 6.293], [3.901, 6.358, 10.684], [4.731, 3.863, 5.986], [3.963, 1.265, 10.807], [4.706, 5.207, 9.865], [4.02, 1.155, 5.457], [3.19, 2.653, 10.87], [1.726, 7.321, 11.848], [5.226, 9.789, 11.726], [8.201, 5.135, 7.292], [9.337, 1.757, 5.863], [6.716, 5.608, 6.723], [0.515, 4.222, 12.239], [8.079, 3.522, 7.32], [2.84, 0.066, 7.495], [6.01, 0.874, 8.485], [6.287, 5.264, 10.156], [5.057, 2.26, 6.143], [9.622, 5.495, 6.522], [9.681, 3.682, 11.456], [6.481, 0.308, 11.505], [3.342, 8.028, 7.77], [1.396, 0.926, 5.415], [5.08, 5.308, 6.711], [1.479, 10.378, 13.43], [6.874, 7.262, 14.554], [7.493, 1.018, 7.806], [0.382, 0.916, 13.071], [3.791, 4.784, 16.707], [1.676, 6.366, 6.31], [4.214, 3.806, 10.471], [8.155, 8.35, 11.842], [10.055, 3.15, 9.932], [4.261, 6.503, 5.912], [3.394, 9.459, 9.839], [4.073, 7.491, 13.113], [0.707, 5.04, 6.659], [0.516, 7.701, 12.831], [0.707, 1.94, 7.688], [2.59, 2.714, 12.366], [5.08, 1.998, 7.756], [7.824, 9.91, 11.577], [9.048, 4.654, 21.046], [5.484, 10.15, 18.869], [7.306, 10.143, 16.908], [3.796, 2.068, 22.151], [7.296, 2.068, 22.153], [2.266, 0.385, 14.87], [5.545, 6.017, 22.526], [1.906, 8.614, 17.051], [2.097, 10.13, 18.8], [6.992, 7.76, 17.787], [9.194, 7.433, 18.732], [8.927, 8.759, 17.304], [0.292, 8.791, 20.77], [9.049, 3.212, 22.575], [3.796, 8.79, 20.767], [2.95, 8.09, 15.546], [9.157, 3.965, 15.535], [3.8, 6.068, 20.567], [0.889, 8.929, 13.837], [6.981, 4.936, 16.835], [7.29, 8.789, 20.768], [9.041, 9.903, 21.053], [7.294, 6.07, 20.567], [9.042, 0.768, 22.525], [2.025, 4.778, 18.876], [0.258, 6.119, 18.489], [5.544, 9.906, 21.056], [7.301, 3.54, 20.759], [2.045, 3.21, 22.569], [0.478, 0.853, 18.376], [5.526, 2.164, 18.344], [5.592, 4.309, 15.546], [9.093, 4.856, 18.926], [0.296, 6.071, 20.566], [5.549, 4.656, 21.044], [5.545, 0.772, 22.532], [0.293, 7.313, 22.156], [0.244, 9.938, 16.989], [3.795, 7.314, 22.156], [4.874, 3.395, 13.809], [9.04, 8.458, 22.58], [5.511, 5.187, 18.997], [9.792, 5.918, 15.416], [1.913, 7.282, 18.505], [7.381, 5.894, 18.458], [0.294, 2.067, 22.15], [2.044, 6.014, 22.522], [3.798, 3.538, 20.757], [2.044, 0.768, 22.523], [0.292, 0.82, 20.566], [8.245, 7.334, 15.542], [7.181, 1.021, 18.378], [7.291, 7.314, 22.157], [0.615, 5.107, 16.749], [2.004, 3.646, 16.678], [2.044, 9.902, 21.051], [5.58, 8.919, 17.124], [3.704, 5.953, 18.45], [3.544, 2.19, 16.139], [9.049, 10.347, 18.866], [2.143, 2.157, 18.283], [9.17, 1.544, 14.953], [3.802, 0.82, 20.568], [2.044, 8.457, 22.578], [3.882, 1.147, 18.514], [1.672, 3.692, 14.698], [7.292, 0.82, 20.569], [0.296, 3.54, 20.755], [5.541, 8.461, 22.585], [2.048, 4.654, 21.044], [9.045, 6.016, 22.524], [5.547, 3.214, 22.57], [0.201, 2.35, 16.801], [3.597, 0.841, 15.453], [4.082, 7.879, 14.542], [8.391, 2.237, 17.318], [9.616, 1.674, 13.4], [4.225, 7.761, 17.883], [3.894, 10.396, 16.696], [6.322, 5.772, 14.412], [9.28, 2.537, 16.076], [4.729, 0.738, 14.444], [5.624, 8.16, 15.193]]}, "structure_after_r2SCAN": {"cell_angstrom": [10.5, 10.5, 28.0], "elements": "O O Si O O O O O O Si Si O Si Si Si O O O Si O O O Si O O O Si Si O O Si O O O Si O Si O O Si O O O O O Si O Si O Si Si O O Si Si Si O O O O O Si O O O O Si Si O O O O Hf O O Hf Hf O O Hf O O O Hf O O O O O O O O O Hf O O O Hf Hf O O Hf O Hf O O Hf O Hf O Hf O O O Hf O Hf Hf O O O O O Hf Hf O Hf Hf Hf Hf O O O O O O Hf O O O O Hf O O O P Be O Be O O O P O O", "tags": "01111011100000101111101111100001011011100010001001100011011011101101010121122121111122211211222211222111122221212111122222112112111111221122222211111111111", "positions_angstrom": [[4.499, 5.243, 8.24], [2.028, 2.57, 9.782], [5.823, 2.077, 13.87], [7.494, 8.049, 13.105], [2.703, 10.066, 12.334], [5.368, 9.921, 8.07], [6.517, 2.482, 15.283], [9.019, 2.672, 12.364], [8.732, 5.048, 11.242], [0.792, 3.009, 8.89], [7.914, 2.068, 6.616], [8.447, 5.785, 8.749], [2.76, 0.124, 5.876], [0.438, 2.083, 6.106], [7.776, 5.835, 10.206], [2.792, 8.955, 5.462], [2.868, 5.282, 12.88], [0.063, 6.472, 13.652], [3.215, 6.625, 12.047], [7.62, 7.402, 10.585], [0.108, 7.481, 16.456], [0.823, 3.657, 5.721], [3.812, 10.2, 11.185], [6.364, 1.075, 10.038], [9.796, 8.175, 11.766], [6.62, 1.359, 12.69], [1.899, 4.006, 13.02], [3.788, 9.513, 8.263], [1.086, 4.467, 8.172], [6.609, 2.054, 5.611], [2.963, 7.455, 6.293], [3.902, 6.328, 10.61], [4.731, 3.863, 5.986], [3.962, 1.241, 10.79], [4.727, 5.171, 9.841], [4.02, 1.155, 5.457], [3.204, 2.635, 10.846], [1.77, 7.348, 11.779], [5.302, 9.805, 11.69], [8.201, 5.135, 7.292], [9.337, 1.757, 5.863], [6.716, 5.608, 6.723], [0.572, 4.257, 12.126], [8.079, 3.522, 7.32], [2.84, 0.066, 7.495], [6.01, 0.874, 8.485], [6.301, 5.213, 10.166], [5.057, 2.26, 6.143], [9.622, 5.495, 6.522], [9.699, 3.731, 11.403], [6.551, 0.321, 11.445], [3.342, 8.028, 7.77], [1.396, 0.926, 5.415], [5.08, 5.308, 6.711], [1.48, 10.379, 13.314], [6.935, 7.321, 14.397], [7.493, 1.018, 7.806], [0.418, 0.93, 12.89], [3.861, 4.835, 16.515], [1.676, 6.366, 6.31], [4.232, 3.77, 10.433], [8.206, 8.391, 11.694], [10.027, 3.165, 9.894], [4.261, 6.503, 5.912], [3.421, 9.426, 9.842], [4.162, 7.514, 12.963], [0.707, 5.04, 6.659], [0.517, 7.718, 12.699], [0.707, 1.94, 7.688], [2.65, 2.734, 12.36], [5.08, 1.998, 7.756], [7.907, 9.946, 11.399], [9.101, 4.674, 20.848], [5.532, 10.176, 18.681], [7.348, 10.154, 16.712], [3.85, 2.087, 21.954], [7.35, 2.088, 21.956], [2.248, 0.415, 14.757], [5.599, 6.036, 22.328], [1.974, 8.624, 16.872], [2.154, 10.149, 18.616], [6.996, 7.788, 17.653], [9.216, 7.439, 18.538], [8.973, 8.765, 17.104], [0.346, 8.81, 20.572], [9.102, 3.232, 22.378], [3.849, 8.81, 20.569], [2.989, 8.114, 15.349], [9.212, 3.926, 15.338], [3.854, 6.088, 20.37], [0.829, 8.953, 13.724], [7.09, 4.995, 16.615], [7.344, 8.808, 20.57], [9.094, 9.922, 20.855], [7.348, 6.09, 20.37], [9.095, 0.788, 22.328], [2.095, 4.797, 18.666], [0.297, 6.153, 18.291], [5.597, 9.926, 20.858], [7.354, 3.559, 20.562], [2.099, 3.229, 22.371], [0.523, 0.861, 18.19], [5.582, 2.181, 18.181], [5.652, 4.366, 15.357], [9.149, 4.872, 18.744], [0.35, 6.09, 20.368], [5.602, 4.676, 20.847], [5.598, 0.791, 22.334], [0.346, 7.333, 21.958], [0.294, 9.937, 16.827], [3.848, 7.334, 21.958], [5.039, 3.45, 13.622], [9.094, 8.478, 22.382], [5.565, 5.213, 18.798], [9.773, 5.908, 15.263], [1.954, 7.294, 18.333], [7.433, 5.919, 18.264], [0.348, 2.086, 21.952], [2.097, 6.034, 22.324], [3.852, 3.558, 20.56], [2.098, 0.787, 22.325], [0.346, 0.839, 20.369], [8.273, 7.383, 15.428], [7.233, 1.028, 18.177], [7.344, 7.334, 21.959], [0.614, 5.109, 16.586], [2.046, 3.692, 16.559], [2.097, 9.921, 20.853], [5.621, 8.95, 16.951], [3.762, 5.996, 18.25], [3.556, 2.223, 15.99], [9.09, 10.35, 18.687], [2.183, 2.175, 18.157], [9.228, 1.492, 14.819], [3.856, 0.839, 20.371], [2.098, 8.477, 22.381], [3.928, 1.18, 18.32], [1.677, 3.733, 14.604], [7.345, 0.84, 20.372], [0.35, 3.559, 20.558], [5.595, 8.48, 22.387], [2.102, 4.673, 20.847], [9.098, 6.036, 22.326], [5.6, 3.234, 22.373], [0.284, 2.347, 16.616], [3.596, 0.884, 15.286], [4.145, 7.912, 14.38], [8.496, 2.232, 17.172], [9.657, 1.67, 13.27], [4.214, 7.824, 17.682], [3.937, 10.427, 16.503], [6.434, 5.817, 14.223], [9.358, 2.52, 15.906], [4.698, 0.806, 14.248], [5.666, 8.182, 15.037]]}, "run_times": ["melt and quench of 2 cells with the learned potential PET-MAD, 64 runs (155 atoms): 3,953 to 5,178 s each on 4 vCPUs (AMD EPYC).", "r²SCAN relaxation, 128 runs (155 atoms): 99 to 904 s each on 16 vCPUs (AMD EPYC, Intel Xeon).", "HSE06 single point, 3 runs (155 atoms): 358 to 512 s each on 16 vCPUs (AMD EPYC)."]}